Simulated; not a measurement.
{"formula": "Sc2MoO6", "space_group": "P4_2/mnm", "property": "electric field gradients and quadrupole couplings", "method": {"name": "r²SCAN", "program": "dft", "known_error": "In our tests on 74 crystals, 83 quadrupole couplings of various elements lay typically 10% from the measured ones, and within 25% four times in five, though small ones can be far off."}, "notes": ["The gradients are for atoms at rest. Vzz is the tensor's principal value of largest size. A coupling is the size of eQVzz/h, for the isotope's tabulated quadrupole moment Q (Stone, IAEA, INDC(NDS)-0833, 2021). A site's number counts its element's sites in the structure's order.", "The remaining notes are on the crystal's structure and ground state.", "The gap in r²SCAN is typically 20 to 30% too narrow, by our tests."], "structure": {"cell": {"a": 4.752, "c": 9.309}, "sites": [["Sc", "4e", 0, 0, 0.3333], ["Mo", "2a", 0, 0, 0], ["O", "4f", 0.2875, 0.2875, 0], ["O", "8j", 0.3101, 0.3101, 0.3472]], "relaxed_in": "r²SCAN", "starting_structure": "a calculated one from the Alexandria database"}, "values": {"sites": {"Sc": {"Vzz_1e21_V_per_m2": 1.59, "asymmetry": 0.0, "Vzz_axis": "at right angles to c", "isotope": "45Sc", "quadrupole_coupling_size_MHz": 8.47, "highest_NQR_line_MHz": 1.81}, "Mo": {"Vzz_1e21_V_per_m2": -3.59, "asymmetry": 0.41, "isotope": "95Mo", "quadrupole_coupling_size_MHz": 1.91, "highest_NQR_line_MHz": 0.555}, "O1": {"Vzz_1e21_V_per_m2": 2.66, "asymmetry": 0.37, "isotope": "17O", "quadrupole_coupling_size_MHz": 1.65, "highest_NQR_line_MHz": 0.482}, "O2": {"Vzz_1e21_V_per_m2": -1.55, "asymmetry": 0.39, "isotope": "17O", "quadrupole_coupling_size_MHz": 0.96, "highest_NQR_line_MHz": 0.28}}}, "ground_state": {"method": "r²SCAN", "program": "dft", "energy_above_hull_meV_per_atom": 50, "magnetic_order": "none"}, "notes_on_the_results": {"notes": ["Among the atoms of Sc, Vzz lies along 2 different directions."]}, "run_times": {"this_property": ["r²SCAN single point with electric field gradients (18 atoms, 192 k-points): 11 s on 4 vCPUs (AMD EPYC)."]}}